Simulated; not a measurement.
{"formula": "RbLiSnSe2", "space_group": "C2/m", "property": "electric field gradients and quadrupole couplings", "method": {"name": "r²SCAN+rVV10", "program": "dft", "known_error": "In our tests on 74 crystals, 83 quadrupole couplings of various elements lay typically 10% from the measured ones, and within 25% four times in five, though small ones can be far off."}, "notes": ["The gradients are for atoms at rest. Vzz is the tensor's principal value of largest size. A coupling is the size of eQVzz/h, for the isotope's tabulated quadrupole moment Q (Stone, IAEA, INDC(NDS)-0833, 2021). A site's number counts its element's sites in the structure's order.", "Spin–orbit coupling is left out, which can move the gradients at and beside Sn. In our tests it moved some heavy elements' by next to nothing, and Bi's in Bi₂Se₃ by over half.", "The remaining notes are on the crystal's structure and ground state.", "The gap in r²SCAN+rVV10 is typically 20 to 30% too narrow, by our tests."], "caution": "The crystal's structure or ground state is in some doubt; see the notes after the results.", "values": {"sites": {"Rb": {"Vzz_1e21_V_per_m2": -2.07, "asymmetry": 0.77, "isotope": "87Rb", "quadrupole_coupling_size_MHz": 6.68, "highest_NQR_line_MHz": 3.66}, "Li": {"Vzz_1e21_V_per_m2": 0.039, "asymmetry": 0.29, "Vzz_axis": "at 83° to its shortest bond (to Se)", "isotope": "7Li", "quadrupole_coupling_size_MHz": 0.038, "highest_NQR_line_MHz": 0.019}, "Sn": {"Vzz_1e21_V_per_m2": -12.4, "asymmetry": 0.34}, "Se1": {"Vzz_1e21_V_per_m2": -22.2, "asymmetry": 0.49}, "Se2": {"Vzz_1e21_V_per_m2": 18.4, "asymmetry": 0.09}}}, "structure": {"cell": {"a": 14.661, "b": 4.097, "c": 10.336, "beta": 111.5}, "sites": [["Rb", "4i", 0.107, 0, 0.211], ["Li", "4i", 0.203, 0, 0.9001], ["Sn", "4i", 0.4336, 0, 0.3395], ["Se", "4i", 0.1807, 0, 0.6355], ["Se", "4i", 0.383, 0, 1.0603]], "relaxed_in": "r²SCAN+rVV10", "starting_structure": "a calculated one from the Alexandria database"}, "ground_state": {"method": "r²SCAN+rVV10", "program": "dft", "energy_above_hull_meV_per_atom": 26, "magnetic_order": "none"}, "notes_on_the_results": {"notes": ["The remaining notes are on the crystal's structure and ground state.", "The crystal's relaxation moved far from the starting structure.", "The crystal's strongest bonds, judged by their lengths, formed layers before its relaxation, and now form a three-dimensional network."]}, "run_times": {"this_property": ["r²SCAN+rVV10 single point with electric field gradients (10 atoms, 144 k-points): 8 s on 16 vCPUs (Intel Xeon)."]}}